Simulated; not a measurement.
{"formula": "GaO", "space_group": "Imm2", "property": "spin–orbit splittings at the band edges", "method": {"name": "r²SCAN with spin–orbit coupling", "program": "dft", "known_error": "In our tests on 11 semiconductors with no atom heavier than tellurium, r²SCAN's split-off energies were typically 5% under the measured ones (in Carrier and Wei, arXiv:cond-mat/0403409), while its gaps are usually too narrow, and its spin splittings have had only one test against measurement (Sakano et al., arXiv:1205.3005)."}, "notes": ["The bands, and so the gap, were made self-consistent with spin–orbit coupling, with no atom moved.", "Coordinates of k are in the reciprocal axes of the conventional cell.", "The remaining notes are on the crystal's structure and ground state.", "The crystal lies 37 meV per atom above another structure of this formula, one from our own calculations in space group Pbca.", "The gap in r²SCAN is typically 20 to 30% too narrow, by our tests."], "structure": {"cell": {"a": 3.082, "b": 8.15, "c": 4.87}, "sites": [["Ga", "4d", 0, 0.1488, 0], ["O", "4d", 0, 0.2507, 0.3504]], "relaxed_in": "r²SCAN", "starting_structure": "a calculated one from the Alexandria database"}, "values": {"r²SCAN_gap_without_the_coupling_eV": 2.09, "r²SCAN_gap_with_the_coupling_eV": 2.09, "valence_top_at": "near k = (0.15, 1, 0)", "conduction_bottom_at": "zone-boundary point k = (0, 1, 0)", "valence_spin_splitting_meV": 1, "conduction_spin_splitting_meV": 0, "conduction_spin_splitting_coefficient_α_eV_Å": "under 0.05"}, "ground_state": {"method": "r²SCAN", "program": "dft", "energy_above_hull_meV_per_atom": 37, "magnetic_order": "none"}, "notes_on_the_results": {"notes": ["Without the coupling, neither edge is a threefold level that lies clear of the other bands, so no split-off energy is given.", "Spins at the valence edge: the band's two branches lie 1.0 meV apart. The edge is a valley away from the k-points at which time reversal makes them meet, so it has no linear coefficient.", "Spins at the conduction edge: the band's two branches lie within 1 meV of each other. Near the zone-boundary point k = (0, 1, 0) they have no splitting that is linear in k, or one with a coefficient under 0.05 eV Å. The fit gives about 0.005, which is too small to be resolved here."]}, "run_times": {"this_property": ["r²SCAN+SOC single point with band energies (4 atoms, 135 k-points, with a search for the band edges over many further k-points): 26 s on 4 vCPUs (AMD EPYC)."]}}